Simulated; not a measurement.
{"formula": "SrCdGe", "space_group": "Pnma", "property": "band gap", "method": {"name": "HSE06, without phonons or spin–orbit coupling", "program": "dft", "known_error": "In our tests HSE06 closed several narrow gaps, of up to 0.3 eV, and an optical one of 0.75 eV. A zero can also be false where the real crystal has a lower symmetry."}, "values": {"band_gap_eV": 0.0}, "structure": {"cell": {"a": 7.851, "b": 4.645, "c": 8.429}, "sites": [["Sr", "4c", 0.0114, 0.25, 0.1918], ["Cd", "4c", 0.1582, 0.25, 0.5711], ["Ge", "4c", 0.2801, 0.25, 0.8948]], "relaxed_in": "r²SCAN", "starting_structure": "a calculated one from the Materials Project"}, "ground_state": {"method": "r²SCAN", "program": "dft", "energy_above_hull_meV_per_atom": 0, "band_gap_eV": 0.0, "magnetic_order": "none"}, "notes_on_the_results": {"notes": ["The valence and conduction bands overlap, by at least 0.21 eV."]}, "run_times": {"this_property": ["HSE06 single point with band energies (12 atoms, 54 k-points, bands at 8 k-points): 2.9 min on 16 vCPUs (AMD EPYC)."]}}